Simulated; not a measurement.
{"formula": "CrSb", "space_group": "P6_3/mmc", "property": "magnetic moments under pressure", "method": {"name": "r²SCAN, from cells of slightly less and more volume with the shape and atoms relaxed, at 0 K", "program": "dft", "known_error": "In our tests of r²SCAN on three strongly magnetic metals, the net moment's fall with pressure was within 12% of the measured one in two of them, but three times too small in YFe₂, and in 29 crystals whose d ln m/d ln V was 1 or more, another meta-GGA found no magnetic order in half, and typically differed by a factor of two in the rest."}, "notes": ["r²SCAN can give V, Cr or Mn moments that are too large, or that the real metal lacks, and may then make it far too soft. In one test, on ten metals in which a third or more of the atoms were of those elements and had at least 1 μB, three bulk moduli were 24 to 43% below the measured ones, and the rest within 18%.", "The values leave out spin–orbit coupling.", "The remaining notes are on the crystal's structure and ground state.", "r²SCAN can give a metal moments that are too large, or that the real one lacks, and can choose the wrong order.", "r²SCAN's large moments on Cr made several metals' volumes over 5% too large in our tests."], "caution": "The crystal's structure or ground state is in some doubt; see the notes after the results.", "values": {"log_moment_slope_with_log_volume": 0.73, "hydrostatic_bulk_modulus_GPa": 75.6}, "structure": {"cell": {"a": 4.171, "c": 5.541}, "sites": [["Cr", "2a", 0, 0, 0], ["Sb", "2c", "1/3", "2/3", 0.25]], "relaxed_in": "r²SCAN", "starting_structure": "a measured one from the Crystallography Open Database"}, "ground_state": {"method": "r²SCAN", "program": "dft", "energy_above_hull_meV_per_atom": 0, "magnetic_order": "antiferromagnetic"}, "notes_on_the_results": {"notes": ["With 2% less and more volume (steps of 0.02 in ln V), and the shape and atoms relaxed, in the same magnetic order, the pressure changes by +1.58 and −1.44 GPa, which is a bulk modulus of 75.6 GPa. Each 1% of volume changes a by 0.28% and c by 0.43%.", "The integral of the spin density's size, which is 1.86 μB per atom, changes by −1.48% when squeezed and by +1.44% when stretched, so d ln m/d ln V is 0.73.", "The remaining notes are on the crystal's structure and ground state.", "Its volume ends 5% larger than in the measured structure from which it began, which is beyond the usual error."]}, "run_times": {"this_property": ["r²SCAN relaxation in a fixed cell, 5 runs (4 atoms, 3,072 k-points, spin-polarised, 1 step): 11 to 14 s each on 16 vCPUs (AMD EPYC), summing to 67 s."]}}